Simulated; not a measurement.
{"material": "amorphous SiO₂/largely crystalline HfO₂ with an oxide layer of 75% Sn and 25% Mo", "family": "dipole layers between amorphous silica and largely crystalline hafnia", "design": {"dopant": "Sn", "codopant": "Mo", "share": 25}, "added_cations_1e14_per_cm2": {"Mo": 1.81, "Sn": 5.44}, "method": "Learned potentials made this structure. NEP89 quenched the two films, and PET-MAD relaxed them, and then, with every mass set to 25 u, melted the middle of the stack at 5000 K, held it at 3200 K for 4.5 ps, cooled it to 1400 K in 9 ps and then to 100 K, and relaxed it. r²SCAN at 500 eV (PAW, Γ point, dipole correction) then relaxed it for up to 12 steps, towards 0.12 eV/Å. Atoms tagged 0 stayed where the potentials put them, and those tagged 2 moved as one body. The undoped stacks' and crystalline oxides' values were calculated beforehand in the DFT code, with the same PAW files. A threshold shift is the vacuum step of a blank, which is the same stack with a layer of HfO₂, less this stack's.", "check_against_measurements": "This method missed its check: for six elements, differences between mean shifts were 0.32 V off, where 0.25 was allowed and predicting no change gives 0.44. That supports a large change's direction, and not its size. The other quantities are unchecked. No measured shift was compared for Mo. No measured shift was compared for Sn.", "limits": "There is no silicon channel, gate metal or fixed charge, and the layer was put at the interface by hand. The potentials have no explicit long-range electrostatics. PET-MAD's energies favour large dipoles more than r²SCAN's do, so it probably exaggerates differences between layers. The slab's free faces can set its gap. The melt's height is fixed by an assumed volume for each oxide, which the added thickness mostly repeats.", "note": "This is one small glass. Its step scatters from glass to glass by 0.6 to 1.2 V, depending on the layer, so only the mean of many is a prediction. A state's shares are as the DFT code divides it among the atoms, and another division would give other shares.", "zero_of_the_shifts": "The blank only adds HfO₂ to HfO₂, which should shift nothing, yet its vacuum step lies 0.26 ± 0.05 V from that of the stack with no layer, for an unknown cause. So the zero of these shifts is unsure by about that much, and those from the blank were mostly more negative than the measured ones. This layer's mean shift is negative from the blank and positive from the stack with no layer, so the calculation doesn't show which way it moves a threshold.", "threshold_shift_of_all_cells_V": {"mean": -0.128, "standard_error": 0.074, "cells": 120, "mean_from_the_stack_with_no_layer": 0.146}, "r2SCAN": {"vacuum_step_hafnia_less_silica_eV": -1.413, "slab_gap_eV": 3.008, "highest_filled_state_shares": {"O": 0.94, "Si": 0.0, "Hf": 0.06, "Sn": 0.0, "Mo": 0.0}, "lowest_empty_state_shares": {"O": 0.49, "Si": 0.01, "Hf": 0.03, "Sn": 0.17, "Mo": 0.3}, "threshold_shift_V": 0.03, "largest_force_left_eV_per_angstrom": 0.111, "dopants": {"Mo": {"effective_coordination_number": 3.84, "oxygen_bond_angstrom": 1.774, "share_of_its_oxygens_on_Si": 0.12, "share_of_its_oxygens_on_Hf": 0.5}, "Sn": {"effective_coordination_number": 4.6, "oxygen_bond_angstrom": 2.013, "share_of_its_oxygens_on_Si": 0.29, "share_of_its_oxygens_on_Hf": 0.54}}, "Si_O_Si_bridges": 44, "oxygens_on_one_Si": 8, "O_O_bonds": 0}, "structure_from_the_learned_potentials": {"cell_angstrom": [10.5, 10.5, 30.0], "elements": "O O O O O O O O Si O Si O O O Si O Si O O Si O Si O O Si Si Si O O O Si O O O Si O Si O O O Si O O O O O O O O Si Si Si Si O Si O O O O Si O O Si O Si O Si O O O Si Si Hf O O Hf Hf O O O O Hf O O O O O Hf O Hf O O O O Hf O O Hf O Hf O Hf O O O O O O Hf O O O O Hf Hf Hf O Hf O O Hf O O O Hf O Hf O O O Hf Hf O O Hf O Hf O O O Hf O Hf O O O O O O Sn O O Mo O O O Sn O O O Sn O Sn O Sn O Mo Sn O O", "tags": "00101010110110110010100000011110010101010110100010100010111100111010101121212222121221211112112121121212221122221211212211212212212211211112121111111111111111111111111111", "positions_angstrom": [[5.346, 7.885, 5.629], [6.791, 5.822, 6.03], [9.038, 1.453, 10.274], [0.037, 2.566, 6.845], [4.875, 4.08, 10.882], [3.437, 4.273, 8.264], [4.567, 5.827, 15.481], [1.665, 0.792, 5.877], [3.566, 9.055, 11.306], [7.079, 10.287, 10.508], [1.586, 2.216, 6.639], [6.964, 4.974, 9.487], [9.834, 8.51, 10.78], [2.336, 8.826, 7.375], [7.567, 1.056, 9.617], [1.806, 3.565, 10.081], [7.77, 0.373, 6.478], [4.191, 5.452, 6.006], [7.264, 4.001, 11.78], [1.474, 7.513, 7.852], [5.467, 1.945, 12.293], [8.383, 5.905, 6.299], [7.542, 0.557, 8.073], [5.347, 9.317, 7.826], [9.937, 8.491, 6.089], [5.214, 8.133, 8.94], [2.143, 9.734, 6.014], [0.967, 6.934, 12.122], [4.377, 7.92, 12.143], [3.948, 8.772, 9.756], [8.816, 4.262, 11.816], [5.153, 6.782, 8.025], [8.458, 3.424, 8.165], [3.04, 2.83, 12.363], [2.932, 2.97, 9.079], [4.051, 10.414, 12.036], [5.375, 6.476, 6.428], [9.614, 4.489, 16.912], [8.534, 5.994, 7.924], [1.952, 9.092, 11.334], [9.028, 3.075, 6.667], [0.836, 1.689, 11.62], [9.446, 4.633, 10.337], [8.937, 9.77, 6.179], [6.47, 10.323, 13.56], [9.098, 7.178, 5.553], [3.725, 9.862, 5.573], [1.899, 6.135, 7.072], [6.606, 2.354, 9.8], [8.52, 4.809, 9.035], [5.868, 7.333, 11.854], [2.922, 4.879, 6.833], [5.168, 9.394, 6.197], [10.449, 7.977, 7.544], [9.744, 1.495, 11.754], [0.84, 8.941, 5.31], [6.126, 7.577, 10.224], [9.34, 2.897, 12.518], [7.242, 7.929, 12.513], [1.639, 3.088, 11.614], [6.382, 10.398, 5.764], [2.355, 1.893, 8.026], [0.855, 7.989, 10.869], [3.878, 2.006, 9.988], [5.121, 0.556, 13.066], [8.192, 1.866, 5.97], [4.32, 2.646, 11.423], [2.261, 3.598, 6.041], [1.416, 7.308, 9.478], [8.988, 4.465, 5.815], [0.419, 5.708, 12.943], [6.394, 3.835, 10.438], [3.961, 2.44, 24.265], [9.414, 0.706, 20.678], [2.672, 4.193, 24.635], [5.621, 7.732, 19.369], [1.295, 4.192, 23.165], [0.173, 9.442, 22.868], [7.953, 5.935, 22.674], [7.947, 9.437, 22.674], [1.776, 9.626, 18.879], [3.958, 9.44, 24.265], [1.849, 5.721, 18.997], [5.426, 5.941, 22.867], [5.112, 7.69, 24.686], [4.144, 4.15, 20.768], [2.699, 9.44, 22.682], [8.563, 2.549, 17.215], [6.907, 4.152, 20.814], [0.454, 4.23, 19.452], [5.35, 0.303, 17.145], [7.917, 7.688, 24.626], [0.479, 5.6, 14.556], [7.434, 6.789, 15.835], [1.294, 7.693, 23.167], [9.87, 9.195, 19.173], [2.666, 0.69, 24.636], [2.986, 9.452, 20.538], [4.122, 7.64, 20.804], [3.963, 5.94, 24.263], [6.84, 0.68, 21.024], [6.546, 4.191, 23.16], [4.627, 2.454, 18.969], [10.358, 7.692, 24.69], [5.114, 4.19, 24.687], [2.669, 7.693, 24.638], [1.651, 2.432, 19.074], [1.624, 4.182, 21.07], [9.206, 9.44, 24.258], [2.703, 5.944, 22.681], [0.176, 2.442, 22.869], [5.422, 9.442, 22.87], [3.81, 8.524, 15.004], [9.208, 2.441, 24.258], [5.628, 0.666, 19.322], [0.395, 0.672, 19.256], [5.109, 0.691, 24.689], [3.049, 2.437, 20.55], [7.916, 0.693, 24.622], [10.356, 0.691, 24.686], [0.852, 7.635, 18.746], [6.816, 7.776, 21.055], [7.919, 4.193, 24.635], [7.255, 1.92, 18.838], [6.539, 0.692, 23.157], [7.95, 2.449, 22.674], [8.386, 9.352, 20.668], [0.178, 5.943, 22.874], [10.36, 4.189, 24.688], [1.572, 0.642, 21.01], [1.293, 0.692, 23.165], [9.208, 5.939, 24.26], [7.19, 9.427, 18.912], [1.614, 7.706, 20.716], [6.542, 7.692, 23.156], [4.719, 5.894, 19.037], [3.111, 5.892, 20.561], [4.112, 0.742, 20.776], [9.879, 6.012, 19.085], [2.701, 2.438, 22.683], [8.449, 6.07, 20.66], [5.423, 2.442, 22.869], [8.28, 2.425, 20.553], [9.443, 4.217, 20.855], [7.442, 9.645, 15.861], [7.031, 1.885, 15.868], [7.189, 4.258, 17.774], [9.675, 7.675, 17.147], [5.212, 7.903, 17.259], [8.286, 9.347, 11.75], [2.304, 7.472, 17.171], [4.562, 9.444, 19.215], [3.872, 7.385, 16.252], [9.714, 2.349, 15.526], [9.51, 0.633, 17.519], [7.642, 4.225, 14.663], [9.618, 4.159, 14.886], [7.383, 6.631, 18.967], [9.684, 2.654, 18.949], [1.012, 4.327, 12.395], [8.642, 9.357, 17.439], [9.373, 7.692, 21.158], [5.684, 4.141, 19.192], [9.344, 0.222, 12.634], [6.396, 5.729, 14.575], [4.576, 0.887, 14.588], [6.144, 0.418, 15.596], [8.4, 6.012, 17.378], [5.802, 5.956, 12.725], [9.274, 5.511, 12.738]]}, "structure_after_r2SCAN": {"cell_angstrom": [10.5, 10.5, 30.0], "elements": "O O O O O O O O Si O Si O O O Si O Si O O Si O Si O O Si Si Si O O O Si O O O Si O Si O O O Si O O O O O O O O Si Si Si Si O Si O O O O Si O O Si O Si O Si O O O Si Si Hf O O Hf Hf O O O O Hf O O O O O Hf O Hf O O O O Hf O O Hf O Hf O Hf O O O O O O Hf O O O O Hf Hf Hf O Hf O O Hf O O O Hf O Hf O O O Hf Hf O O Hf O Hf O O O Hf O Hf O O O O O O Sn O O Mo O O O Sn O O O Sn O Sn O Sn O Mo Sn O O", "tags": "00101010110110110010100000011110010101010110100010100010111100111010101121212222121221211112112121121212221122221211212211212212212211211112121111111111111111111111111111", "positions_angstrom": [[5.346, 7.885, 5.629], [6.791, 5.822, 6.03], [9.038, 1.467, 10.294], [0.037, 2.566, 6.845], [4.901, 4.05, 10.894], [3.437, 4.273, 8.264], [4.674, 5.806, 15.436], [1.665, 0.792, 5.877], [3.595, 8.992, 11.31], [7.103, 10.273, 10.51], [1.586, 2.216, 6.639], [6.973, 4.968, 9.513], [9.82, 8.581, 10.903], [2.336, 8.826, 7.375], [7.58, 1.039, 9.622], [1.83, 3.585, 10.091], [7.77, 0.373, 6.478], [4.191, 5.452, 6.006], [7.309, 3.918, 11.767], [1.474, 7.513, 7.852], [5.502, 1.925, 12.28], [8.383, 5.905, 6.299], [7.542, 0.557, 8.073], [5.347, 9.317, 7.826], [9.937, 8.491, 6.089], [5.214, 8.133, 8.94], [2.143, 9.734, 6.014], [0.955, 6.93, 12.14], [4.406, 7.843, 12.132], [3.934, 8.725, 9.75], [8.848, 4.244, 11.8], [5.153, 6.782, 8.025], [8.458, 3.424, 8.165], [3.064, 2.813, 12.375], [2.932, 2.97, 9.079], [4.186, 10.335, 11.998], [5.375, 6.476, 6.428], [9.649, 4.394, 16.899], [8.534, 5.994, 7.924], [1.989, 9.068, 11.387], [9.028, 3.075, 6.667], [0.87, 1.698, 11.59], [9.464, 4.63, 10.324], [8.937, 9.77, 6.179], [6.71, 10.286, 13.363], [9.098, 7.178, 5.553], [3.725, 9.862, 5.573], [1.899, 6.135, 7.072], [6.6, 2.33, 9.773], [8.52, 4.809, 9.035], [5.903, 7.27, 11.828], [2.922, 4.879, 6.833], [5.168, 9.394, 6.197], [10.449, 7.977, 7.544], [9.784, 1.493, 11.754], [0.84, 8.941, 5.31], [6.139, 7.577, 10.21], [9.408, 2.905, 12.534], [7.278, 7.835, 12.506], [1.667, 3.098, 11.621], [6.382, 10.398, 5.764], [2.355, 1.893, 8.026], [0.828, 8.02, 10.91], [3.866, 1.997, 9.993], [5.307, 0.472, 12.967], [8.192, 1.866, 5.97], [4.336, 2.618, 11.426], [2.261, 3.598, 6.041], [1.374, 7.353, 9.491], [8.988, 4.465, 5.815], [0.409, 5.7, 12.952], [6.414, 3.799, 10.437], [4.039, 2.336, 24.306], [9.502, 0.607, 20.705], [2.75, 4.089, 24.676], [5.701, 7.626, 19.424], [1.374, 4.088, 23.206], [0.252, 9.338, 22.91], [8.031, 5.831, 22.715], [8.026, 9.333, 22.715], [1.858, 9.519, 18.912], [4.036, 9.336, 24.307], [1.932, 5.622, 19.024], [5.505, 5.837, 22.908], [5.19, 7.586, 24.727], [4.23, 4.044, 20.817], [2.778, 9.336, 22.723], [8.633, 2.46, 17.251], [6.988, 4.054, 20.85], [0.532, 4.13, 19.49], [5.433, 0.22, 17.184], [7.996, 7.585, 24.668], [0.456, 5.53, 14.564], [7.552, 6.682, 15.806], [1.373, 7.589, 23.208], [9.95, 9.083, 19.202], [2.745, 0.586, 24.678], [3.066, 9.348, 20.577], [4.2, 7.535, 20.854], [4.042, 5.836, 24.304], [6.93, 0.577, 21.065], [6.625, 4.088, 23.201], [4.702, 2.35, 19.022], [10.436, 7.589, 24.731], [5.192, 4.087, 24.728], [2.748, 7.589, 24.679], [1.728, 2.325, 19.125], [1.71, 4.09, 21.104], [9.284, 9.336, 24.299], [2.781, 5.84, 22.722], [0.254, 2.338, 22.91], [5.5, 9.338, 22.911], [4.008, 8.545, 15.098], [9.286, 2.337, 24.3], [5.713, 0.565, 19.383], [0.483, 0.574, 19.29], [5.188, 0.587, 24.73], [3.131, 2.336, 20.599], [7.994, 0.589, 24.664], [10.434, 0.587, 24.728], [0.952, 7.527, 18.758], [6.906, 7.682, 21.092], [7.997, 4.09, 24.677], [7.325, 1.835, 18.885], [6.617, 0.588, 23.198], [8.028, 2.345, 22.716], [8.482, 9.247, 20.715], [0.257, 5.839, 22.915], [10.439, 4.086, 24.73], [1.652, 0.533, 21.042], [1.371, 0.588, 23.206], [9.286, 5.835, 24.302], [7.274, 9.347, 18.949], [1.698, 7.597, 20.73], [6.62, 7.588, 23.198], [4.808, 5.781, 19.101], [3.188, 5.789, 20.605], [4.195, 0.641, 20.826], [9.951, 5.904, 19.102], [2.78, 2.334, 22.724], [8.534, 5.97, 20.697], [5.502, 2.338, 22.91], [8.368, 2.324, 20.596], [9.53, 4.114, 20.896], [7.514, 9.507, 15.87], [7.127, 1.75, 15.906], [7.253, 4.161, 17.814], [9.747, 7.581, 17.167], [5.351, 7.772, 17.321], [8.212, 9.416, 11.906], [2.435, 7.382, 17.177], [4.647, 9.341, 19.263], [4.013, 7.332, 16.277], [9.774, 2.249, 15.55], [9.56, 0.537, 17.552], [7.682, 4.128, 14.633], [9.653, 4.04, 14.87], [7.472, 6.552, 18.994], [9.762, 2.56, 18.978], [1.048, 4.335, 12.403], [8.718, 9.257, 17.475], [9.459, 7.584, 21.198], [5.768, 4.028, 19.235], [9.416, 0.245, 12.669], [6.497, 5.677, 14.513], [4.784, 0.71, 14.519], [6.228, 0.291, 15.648], [8.462, 5.919, 17.394], [5.84, 5.874, 12.683], [9.271, 5.498, 12.724]]}, "run_times": ["melt and quench of 2 cells with the learned potential PET-MAD, 64 runs (170 atoms): 3,435 to 5,877 s each on 4 vCPUs (AMD EPYC, Intel Xeon).", "r²SCAN relaxation, 128 runs (170 atoms): 149 to 1,060 s each on 16 vCPUs (AMD EPYC, Intel Xeon).", "HSE06 single point, 3 runs (170 atoms): 478 to 799 s each on 16 vCPUs (AMD EPYC, Intel Xeon)."]}